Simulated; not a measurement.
{"formula": "ZnCr2S4", "space_group": "Fd-3m", "property": "orbital make-up of the electronic states", "method": {"name": "r²SCAN, with Löwdin's projections of the states", "program": "our DFT code", "known_error": "In our tests on 61 crystals, our DFT code and VASP agreed within 0.05 eV on a centre and 1 point on a share nine times in ten, but another choice of orbitals often changes a share by 10 to 60% of itself, and typically moves a centre by 0.1 eV, or by 0.3 for an early metal's d and 0.7 for a metal's p."}, "notes": ["Our DFT code projects the states on free atoms' orbitals, made orthogonal by Löwdin's method, and our own script averages over energy, so counts and shares are approximate.", "A shell's centre is the mean energy of the middle 80% of its filled states, over all its element's atoms, and its marks are the means around their 10% and 90% points. Its count includes its share of the bonds, so a formally empty shell has one too.", "In our tests against measurement (in arXiv:1505.05245 and arXiv:2007.11150), r²SCAN put the d states of Zn and Cd 1.6 to 3.2 eV too high.", "Energies are from the valence-band top, and states are counted down to −17 eV. A shell may have gaps between its marks, so its centre is a mean and needn't be a level. Weight in a distant band can pull a mark far out, and the centre too.", "The shares of the highest filled and the lowest empty state are means over any states that are degenerate with them. Those within 0.3 eV can differ, since a flatter band nearby can outweigh that state.", "The rest of the states lies in shells that aren't named, such as most elements' outer s, or in no orbital, as between the atoms. Most metals' empty p shells aren't projected on, so their neighbours' counts and shares take in part of that weight.", "The remaining notes are on the crystal's structure and ground state.", "r²SCAN can choose the wrong magnetic order, or give one to a crystal that really has none."], "caution": "The crystal's structure or ground state is in some doubt; see the notes after the results.", "structure": {"origin_choice": 2, "cell": {"a": 10.002}, "sites": [["Zn", "8a", 0.125, 0.125, 0.125], ["Cr", "16d", 0.5, 0.5, 0.5], ["S", "32e", 0.2596, 0.2596, 0.2596]], "relaxed_in": "r²SCAN", "starting_structure": "a measured one from the Crystallography Open Database"}, "values": {"filled_shells": {"Zn 3d": {"electrons_per_atom": 10.0, "centre_eV": -6.64, "lower_mark_eV": -6.8, "upper_mark_eV": -5.8}, "Cr 3d": {"electrons_per_atom": 4.7, "centre_eV": -2.06, "lower_mark_eV": -5.3, "upper_mark_eV": -0.7}, "S 3p": {"electrons_per_atom": 4.8, "centre_eV": -2.93, "lower_mark_eV": -5.3, "upper_mark_eV": -0.9}}, "shares_within_0.3_eV_of_the_valence_band_top_percent": {"S 3p": 67, "Cr 3d": 30, "Zn 3d": 1, "the rest": 2}, "shares_within_0.3_eV_of_the_conduction_band_bottom_percent": {"Cr 3d": 62, "S 3p": 4, "the rest": 34}, "shares_of_the_highest_filled_state_percent": {"S 3p": 70, "Cr 3d": 26, "Zn 3d": 1, "the rest": 2}, "shares_of_the_lowest_empty_state_percent": {"Cr 3d": 62, "the rest": 38}, "other_spins_edge_below_the_valence_band_top_eV": 0.14, "other_spins_edge_above_the_conduction_band_bottom_eV": 0.61, "top_and_bottom_have_opposite_spins": true}, "ground_state": {"method": "r²SCAN", "program": "our DFT code", "energy_above_hull_meV_per_atom": 0, "magnetic_order": "ferromagnetic"}, "notes_on_the_results": {"notes": ["The remaining notes are on the crystal's structure and ground state.", "Without a U, the gap in r²SCAN of a compound with moments on an open d shell can be several times too narrow."]}, "run_times": {"this_property": ["Our DFT code, r²SCAN single point with density of states (14 atoms, 5×5×5 k-mesh, 10×10×10 k-mesh for the density of states, spin-polarised): 11 s on 16 vCPUs (AMD EPYC)."]}}